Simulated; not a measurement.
{"formula": "BaCa2MgTe4", "space_group": "Cmcm", "property": "refractive index and optical absorption", "method": {"name": "r²SCAN+rVV10 by independent particles, moved to HSE06's gap, without excitons, local fields, phonons or spin–orbit coupling", "program": "dft", "known_error": "In our tests on 54 crystals with direct gaps over 1.2 eV, it missed the refractive index measured below the gap by 3% on average, while Abbe numbers were about a quarter too high, and absorption near the edge was often only half the measured."}, "notes": ["If p, d or f levels of Te form a band edge, spin–orbit coupling mixes them, which can brighten a weak or forbidden transition, though not one that parity forbids, and can shrink the spread between polarisations.", "The onsets share the error of HSE06's gap. In our tests on 150 semiconductors to which it gave 1 to 4 eV, HSE06 missed the measured gap by 0.3 eV on average, and was up to about 1 eV too narrow in ionic ones.", "Coordinates of k are in the reciprocal axes of the conventional cell.", "The remaining notes are on the crystal's structure and ground state.", "The gap in r²SCAN+rVV10 is typically 20 to 30% too narrow, by our tests.", "With spin–orbit coupling a gap in r²SCAN+rVV10 is usually too narrow, so it needn't be nearer the real one than the gap without."], "caution": "Some of these results are doubtful; see the notes after them.", "values": {"refractive_index_at_long_wavelengths": 2.42, "electronic_permittivity": 5.87, "refractive_index_at_589_nm": 2.61, "refractive_index_at_589_nm_by_polarisation": {"along a": 2.61, "along b": 2.62, "along c": 2.6}, "birefringence_at_long_wavelengths": 0.023, "birefringence_at_589_nm": 0.011, "abbe_number": null, "onset_of_direct_absorption_at_1_per_μm_eV": 2.84, "onset_above_band_gap_eV": 0.77, "onset_of_direct_absorption_at_10_per_μm_eV": 3.61, "direct_absorption_at_589_nm_per_μm": 0, "efficiency_of_an_ideal_solar_cell_0.5_μm_thick_by_direct_absorption_percent": 7.2}, "structure": {"cell": {"a": 4.57, "b": 15.316, "c": 15.656}, "sites": [["Ba", "4c", 0, 0.1226, 0.25], ["Ca", "8f", 0, 0.3723, 0.0535], ["Mg", "4c", 0, 0.8479, 0.25], ["Te", "4a", 0, 0, 0], ["Te", "4c", 0, 0.4501, 0.25], ["Te", "8f", 0, 0.2653, 0.616]], "relaxed_in": "r²SCAN+rVV10", "starting_structure": "a calculated one from the Alexandria database"}, "ground_state": {"method": "r²SCAN+rVV10", "program": "dft", "energy_above_hull_meV_per_atom": 46, "magnetic_order": "none"}, "notes_on_the_results": {"notes": ["Every transition is moved up by 0.35 eV, which makes the least direct gap 2.37 eV, as in HSE06. The band gap in HSE06 is 2.07 eV, and without phonons nothing is absorbed between the two.", "The transition across r²SCAN+rVV10's least direct gap, at a point near k = (0, 0.83, 0), is weak: its Kane energy 2|p|²/m is 0.39 eV, as a mean over polarisations (0.00 along a, 0.00 along b and 1.2 along c). The first transition at that point whose mean Kane energy is 1 eV or more lies 0.86 eV higher.", "Direct absorption that is under 1 per μm, but can still matter in a thick piece, begins at the least direct gap of 2.37 eV.", "Some polarisation reaches 1 per μm at 2.40 eV, and at 2.97 eV all of them do, a spread of 0.57 eV. By axis, it is first reached at 2.93 eV along a, 2.97 eV along b and 2.40 eV along c. In between, the strongest absorption falls back to 1.3 per μm, at 2.78 eV.", "Up to 9 eV, the mean ε₂, smoothed by 0.1 eV, has a peak of 12 at 5.4 eV.", "The mean index rises by 0.1665 from 656 to 486 nm, for an Abbe number of 9.7, which doesn't count, since the crystal absorbs at or near those wavelengths.", "Sunlight (AM1.5G) offers 13.1 mA/cm² above the band gap of 2.07 eV, of which a film 500 nm thick on a mirror, with no reflection at its front, absorbs 4.5 by direct transitions. With only the radiative loss of a perfect absorber with that gap, a film's efficiency would be 7.2%. With so indirect a gap a real film also absorbs with a phonon's help, as silicon does, and could be far more efficient.", "Spin–orbit coupling, which is left out, narrows the least direct gap by 0.12 eV, and may move the onsets by as much."]}, "run_times": {"this_property": ["HSE06 single point with band energies (16 atoms, 24 k-points, bands at 3 k-points): 24 s on 32 vCPUs (AMD EPYC).", "r²SCAN+rVV10 single point with independent-particle optics (16 atoms, 40 k-points, 20-point k-mesh for the optics, 228 bands, k·p interpolation between the k-points): 2.9 min on 4 vCPUs (AMD EPYC).", "r²SCAN+rVV10 single point with independent-particle optics (16 atoms, 40 k-points, 1 k-point for the optics, 63 empty bands): 66 s on 4 vCPUs (AMD EPYC).", "Together these used 29 vCPU-minutes."]}}